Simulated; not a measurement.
{"formula": "SrLa8Co2", "space_group": "C2/m", "property": "Bader charges", "method": {"name": "r²SCAN, with Bader's analysis of the density", "program": "our DFT code", "known_error": "In our tests on over 100 crystals, our DFT code's and VASP's mean charges of an element differed by 0.01 e in the median, and by about 0.3 e at most, in perchlorates, where our DFT code's match a calculation with all the electrons."}, "notes": ["Sites are numbered by element in the order of the structure's list, and are given only where an element's atoms differ by 0.05 e or more.", "A Bader charge is not an oxidation state: in a salt it's usually smaller, and in an alloy it also counts how the atoms share the space.", "Our own script averages the atoms' charges, and gives any maximum of the density on a bond between two like atoms of a non-metal or metalloid to those atoms.", "Electrons between the atoms, as in an electride, count as an atom's unless the density has a maximum there.", "The remaining notes are on the crystal's structure and ground state.", "r²SCAN puts the magnetic metals Cr, Fe and Co too low in energy beside many of their compounds, so one that has been made can seem unstable, most of all where that element is among its competing phases."], "values": {"mean_charges_e": {"Sr": 0.89, "La": 0.33, "Co": -1.74}, "charges_of_unlike_sites_e": {"La1": 0.5, "La2": 0.03, "La3": 0.39}, "mean_basin_volumes_Å3": {"Sr": 26.8, "La": 35.9, "Co": 26.2}}, "structure": {"cell": {"a": 14.839, "b": 7.274, "c": 6.801, "beta": 93.18}, "sites": [["Sr", "2a", 0, 0, 0], ["La", "4i", 0.2307, 0, 0.8916], ["La", "4i", 0.4205, 0, 0.1898], ["La", "8j", 0.1308, 0.2336, 0.4223], ["Co", "4i", 0.2718, 0, 0.322]], "relaxed_in": "r²SCAN", "starting_structure": "a calculated one from the Alexandria database"}, "ground_state": {"method": "r²SCAN", "program": "our DFT code", "energy_above_hull_meV_per_atom": 86, "magnetic_order": "none"}, "run_times": {"this_property": ["Our DFT code, r²SCAN single point with Bader charges (11 atoms, 256 k-points): 51 s on 16 vCPUs (Intel Xeon)."]}}